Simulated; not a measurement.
{"formula": "Hf3VRu4", "space_group": "P4/mmm", "property": "altermagnetism and spin splitting", "method": {"name": "r²SCAN", "program": "dft", "known_error": "Its classing of a given order agreed with a second analysis for all 137 antiferromagnets in our tests, so it is as sure as the calculated order and structure."}, "notes": ["In the calculated order, spins are opposed in half of the V–V pairs at 3.19 Å and in all at 4.51 Å. The real crystal's pattern can be another.", "The values leave out spin–orbit coupling.", "The remaining notes are on the crystal's structure and ground state.", "r²SCAN can give a metal moments that are too large, or that the real one lacks, and can choose the wrong order."], "values": {"is_altermagnet": false, "largest_spin_moment_within_a_sphere_μB": 1.08}, "structure": {"cell": {"a": 3.189, "c": 12.611}, "sites": [["Hf", "1a", 0, 0, 0], ["Hf", "2g", 0, 0, 0.2587], ["V", "1b", 0, 0, 0.5], ["Ru", "2h", 0.5, 0.5, 0.1285], ["Ru", "2h", 0.5, 0.5, 0.3854]], "relaxed_in": "r²SCAN", "starting_structure": "a calculated one from the Alexandria database"}, "ground_state": {"method": "r²SCAN", "program": "dft", "energy_above_hull_meV_per_atom": 52, "magnetic_order": "antiferromagnetic"}, "notes_on_the_results": {"notes": ["It isn't an altermagnet, since a translation takes one spin's atoms to the other's, which makes the two spins' bands the same at every k-point. None of the orders that were searched is one."]}}